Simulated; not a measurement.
{"formula": "Li3SbS4", "space_group": "I-42m", "property": "spin–orbit splittings at the band edges", "method": {"name": "r²SCAN with spin–orbit coupling", "program": "dft", "known_error": "In our tests on 11 semiconductors with no atom heavier than tellurium, r²SCAN's split-off energies were typically 5% under the measured ones (in Carrier and Wei, arXiv:cond-mat/0403409), while its gaps are usually too narrow, and its spin splittings have had only one test against measurement (Sakano et al., arXiv:1205.3005)."}, "notes": ["The bands, and so the gap, were made self-consistent with spin–orbit coupling, with no atom moved.", "Coordinates of k are in the reciprocal axes of the conventional cell.", "The remaining notes are on the crystal's structure and ground state.", "The gap in r²SCAN is typically 20 to 30% too narrow, by our tests."], "values": {"r²SCAN_gap_without_the_coupling_eV": 2.64, "r²SCAN_gap_with_the_coupling_eV": 2.62, "valence_top_at": "Γ", "conduction_bottom_at": "zone-boundary point k = (0.5, 0.5, 0)", "valence_split_off_energy_eV": 0.075, "valence_spin_splitting_meV": 0, "valence_spin_splitting_coefficient_α_eV_Å": "under 0.05", "conduction_spin_splitting_meV": 0, "conduction_spin_splitting_coefficient_α_eV_Å": "under 0.05"}, "structure": {"cell": {"a": 5.653, "c": 10.911}, "sites": [["Li", "2a", 0, 0, 0], ["Li", "4d", 0, 0.5, 0.25], ["Sb", "2b", 0, 0, 0.5], ["S", "8i", 0.2389, 0.2389, 0.3746]], "relaxed_in": "r²SCAN", "starting_structure": "a calculated one from the Materials Project"}, "ground_state": {"method": "r²SCAN", "program": "dft", "energy_above_hull_meV_per_atom": 0, "magnetic_order": "none"}, "notes_on_the_results": {"notes": ["Without the coupling, the valence edge at Γ has three levels within 16 meV. With it, the second pair of levels there lies 13 meV lower than the first, and the third 83 meV lower. That fits one threefold level which the crystal field has split, with a split-off energy of 75 meV, though the levels' orbitals weren't examined.", "Without the coupling, the conduction edge isn't a threefold level that lies clear of the other bands, so it gets no split-off energy.", "Spins at the valence edge: the band's two branches lie within 1 meV of each other. Near Γ they have no splitting that is linear in k, or one with a coefficient under 0.05 eV Å. The fit gives about 0.006, which is too small to be resolved here.", "Spins at the conduction edge: the band's two branches lie within 1 meV of each other. Near the zone-boundary point k = (0.5, 0.5, 0) they have no splitting that is linear in k, or one with a coefficient under 0.05 eV Å. The fit gives about 0.029, which is too small to be resolved here."]}, "run_times": {"this_property": ["r²SCAN+SOC single point with band energies (8 atoms, 75 k-points, with a search for the band edges over many further k-points): 10 s on 16 vCPUs (AMD EPYC)."]}}